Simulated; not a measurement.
{"property": "capture of carriers at a defect's level", "host": "β-Ga₂O₃", "formula": "Ga2O3", "space_group": "C2/m", "defect": "Zn on a site of Ga next to an interstitial Li", "symbol": "Zn_Ga–Li_i", "level": "(+2/+1)", "lies_on": "site 1 of Ga's 2 kinds (4 O at a mean 1.84 Å in the crystal)", "method": "Every value is calculated by DFT, and not measured, in our plane-wave PAW DFT code. Each is under its method's name: the screened hybrid HSE06; DD-r²SCAN, which is r²SCAN with a share of 1/ε∞ = 0.265 of unscreened exact exchange; the middle-range hybrid HISS; or plain r²SCAN, whose gap is too narrow. The cell has 170 sites, on r²SCAN's lattice, with one mean-value k-point and smooth cutoffs centred on 510 eV (HSE06 and HISS) and 540 eV (DD-r²SCAN and r²SCAN). Each charge's start came from a search of many sites, shapes and spins in r²SCAN and HSE06, on an earlier build. HSE06 relaxed those starts. To find two states that a downhill path joins, one charge's structure is then given the other charge and relaxed. Each method relaxed both states at those spins, and followed each along the line through the minima, with closed shells kept unpolarised. Lower electronic states were searched for at both minima's structures, and not at the other points. The points take a looser SCF tolerance than the default, which moved a test's energy by under 0.2 meV. Where the carrier leaves its orbital on the defect, the difference of the two curves is extended as a straight line. Levels have Kumagai and Oba's correction (Phys. Rev. B 89, 195205), and count from that method's own band edges. The ions beyond the cell are added, as a second vibration that a point charge displaces, to the relaxation energies, Huang–Rhys factors, light, barriers and cross-sections. Cross-sections follow Alkauskas, Yan and Van de Walle (Phys. Rev. B 90, 075202), on each method's anharmonic curves. All take HSE06's electron–phonon coupling with the bands within 26 meV of the edge, uncorrected for the cell's charge, and a point charge's Sommerfeld factor at HSE06's harmonic mean mass. That analysis is by our own code. There is no spin–orbit coupling, dispersion term, vibrational entropy or narrowing of the gap by vibrations.", "lab_check": {"result": "This kind missed most of the marks that were set before it was compared with measurements. Only its levels passed. The figures are HSE06's, mostly for Si, Ge and GaN, and no gate oxide or silicon nitride was checked.", "levels": "Passed in HSE06 and DD-r²SCAN, and missed in the other two. 55 of 57 were found, and missed by 0.13 eV on average (10% of the gap), and by up to 0.67. DD-r²SCAN's missed by 0.13, HISS's by 0.18 and r²SCAN's by 0.28. Differences within a host missed by 0.14 eV, which is 90% of their mean size, though those over 0.2 eV had the right sign in 93% of pairs. The only three in oxides (Ga₂O₃ and ZnO) were all about 0.4 eV too shallow (34 to 71% of their depth). HSE06's gaps of GaN and AlN are 8% too narrow, and the other hybrids' 5 to 16% too wide. Oxides' gaps may be further off.", "relaxation_energies": "Missed. 20 were too large by 0.17 eV on average (53% of the measured mean), as an offset and not a factor, and the other hybrids' were larger still. In GaN about 0.07 eV of that comes from how the measured ones are defined. Changes within a host were good to 28%, and those over 0.1 eV had the right sign in 96% of pairs. Ten phonon energies were 37% too low, largely as they leave out the ions beyond the cell.", "light": "Missed. All 16 energies were too low, by 0.45 eV on average (17%; DD-r²SCAN's missed by 12% and HISS's by 11%) and by up to 1.3 in ZnO, though changes over 0.2 eV within a host all had the right sign. Ten widths in GaN were within 11% on average, but their order was unreliable.", "cross_sections": "Missed badly. 30 of 44 got a value. The 16 that release under three times their relaxation energy were off by a median factor of 10, and by up to 10⁵. The other 14 were off by a median factor of about 6,000, and by up to 10¹⁰ or more, nearly all too low, as were all 7 at attractive centres.", "barriers": "Missed. The cross-sections' own had a value for only 11, which missed by 0.02 eV on average, or as much as their size. Of the 16 classical barriers on the curves, 8 were under 0.1 eV, and the rest were 0.12 to 2.3 eV. So a high barrier or a small cross-section here doesn't show that the real capture is slow."}, "known_error": "A random sample, of 69 levels of 25 defects, was repeated in HSE06 in a cell about twice as large, at one k-point. In gaps over 2 eV the levels moved by 0.3% of the gap on average, the relaxation energies by 1.5% of their mean and the barriers by 5% of theirs. In narrower gaps those were 1.3%, 7% and 27%, the last mostly in a few cases. Cross-sections typically moved under twofold, but at worst by over 10⁵ (in Ge). By the later, fuller set of those repeats, about one in nine distances between the minima, and one in seven Huang–Rhys factors, moved by 10% or more. Searching 26 crossings in all coordinates changed their barriers by about 20% of their mean, and lowered 5 by over 0.1 eV. In a small cell, VASP's HSE06 repeated 172 sums of the two relaxation energies to 0.3% of their mean in the wider gaps, and to 0.5% in the narrower. In one more it ended in another electronic state, and was 55% higher. A barrier that rests on an extended curve is rough. Searching 61 defects again, with three times the random moves, found a lower state at 7 of their 183 stable charges (4%).", "definitions": "Q is the mass-weighted distance along the straight line from the higher charge's minimum (x = 0) to the lower's (x = 1). A charge's relaxation energy is its energy at the other's structure above its own minimum. Its phonon energy is from the cell's curvature along Q about that minimum, and its Huang–Rhys factor counts the phonons in its relaxation. A barrier on the curves is the least classical energy at which the two states meet, with the carrier at its band's edge. Tunnelling or a crossing off the line can make a real activation energy far lower, and a repulsive centre's field adds to it. Marcus's is (released − λ)²/4λ, for the mean relaxation energy λ, where the two are within twofold. A capture is inverted if it releases more than the final charge's relaxation energy. Light's energies are vertical ones, between the level and that band's edge. They're given where they lie in the gap and both charges keep the carrier on the defect, and don't show that it glows. A width is at half height, for a Gaussian. It takes one vibration along the line for all those in the cell, and so is narrower than they would give wherever soft and stiff ones both take part. A cross-section is for direct capture by many phonons alone, into one final structure, and is the coefficient over √(3kT/m), with the density-of-states mass. It leaves out capture through excited or hydrogen-like states, other vibrations, Auger capture and light, so a real one can be far larger. The carrier is taken to be in its band, though many oxides trap holes by themselves. A host's atom between the sites, with an empty site beside it, has sometimes just swung aside by about 1 Å, with its bonds whole. A small v is a vacancy.", "notes_with_values_in_HSE06_unless_they_name_another_method": ["In this host HSE06 traps a hole with no defect, about 0.24 eV from its band's edge. So a defect binds one only by as much as its level is deeper than that.", "Some of these results are doubtful; see the notes after them."], "band_gap_eV": {"HSE06": 4.21, "DD-r²SCAN": 5.54, "HISS": 5.39, "r²SCAN": 3.02}, "level_above_valence_band_eV": {"HSE06": 0.32, "DD-r²SCAN": 0.99, "HISS": 0.77, "r²SCAN": -0.3}, "distance_between_the_minima_u½Å": {"HSE06": 2.37, "DD-r²SCAN": 2.45, "HISS": 2.55, "r²SCAN": 1.84}, "longest_move_of_an_atom_Å": {"HSE06": 0.25, "DD-r²SCAN": 0.23, "HISS": 0.22, "r²SCAN": 0.17}, "part_of_each_relaxation_energy_from_ions_beyond_the_cell_eV": 0.3, "states": [{"charge": 2, "net_spin_μB": 2, "structure_in_HSE06": "One Zn lies on a 4-fold site of Ga, with 4 O at 1.91 to 2.00 Å and 1 Li at 2.27 Å. One Li lies between the sites, with 4 O at 1.75 to 2.15 Å, 1 Zn at 2.27 Å and 1 Ga at 2.28 Å. Those two atoms are 2.27 Å apart.", "relaxation_is_a_rough_one_from_an_extended_curve_in": "HSE06 and r²SCAN", "relaxation_energy_eV": {"HSE06": 1.01, "DD-r²SCAN": 1.15, "HISS": 1.23, "r²SCAN": 0.55}, "phonon_energy_meV": {"HSE06": 38, "DD-r²SCAN": 36, "HISS": 35, "r²SCAN": 26}, "Huang_Rhys_factor": {"HSE06": 23.0, "DD-r²SCAN": 27.0, "HISS": 30.0, "r²SCAN": 14.0}}, {"charge": 1, "net_spin_μB": 1, "structure_in_HSE06": "One Zn lies on a 4-fold site of Ga, with 4 O at 1.85 to 2.02 Å and 1 Li at 2.28 Å. One Li lies between the sites, with 4 O at 1.74 to 2.12 Å, 1 Ga at 2.27 Å and 1 Zn at 2.28 Å. Those two atoms are 2.28 Å apart.", "relaxation_energy_eV": {"HSE06": 1.37, "DD-r²SCAN": 1.44, "HISS": 1.49, "r²SCAN": 0.67}, "phonon_energy_meV": {"HSE06": 39, "DD-r²SCAN": 40, "HISS": 40, "r²SCAN": 37}, "Huang_Rhys_factor": {"HSE06": 31.0, "DD-r²SCAN": 32.0, "HISS": 33.0, "r²SCAN": 14.0}}], "electron_capture": {"reaction": "Zn_Ga–Li_i(+2) + e⁻ → Zn_Ga–Li_i(+1)", "centre": "attractive", "energy_released_eV": {"HSE06": 3.89, "DD-r²SCAN": 4.55, "HISS": 4.62, "r²SCAN": 3.32}, "barrier_rests_on_an_extended_curve_in": "HSE06, DD-r²SCAN, HISS and r²SCAN", "barrier_on_the_curves_eV": {"r²SCAN": "over 2.5"}, "Marcus's_barrier_eV": {"HSE06": 1.52, "DD-r²SCAN": 2.06, "HISS": 1.97, "r²SCAN": "over 2.5"}, "emitted_light_eV": {"HSE06": 2.51, "DD-r²SCAN": 3.12, "HISS": 3.14, "r²SCAN": 2.65}, "its_width_at_0_K_eV": {"DD-r²SCAN": 0.64, "HISS": 0.64, "r²SCAN": 0.43}, "no_cross_section": "No usable electron–phonon coupling was obtained."}, "hole_capture": {"reaction": "Zn_Ga–Li_i(+1) + h⁺ → Zn_Ga–Li_i(+2)", "centre": "repulsive", "energy_released_eV": {"HSE06": 0.32, "DD-r²SCAN": 0.99, "HISS": 0.77, "r²SCAN": -0.3}, "barrier_rests_on_an_extended_curve_in": "r²SCAN", "barrier_on_the_curves_eV": {"DD-r²SCAN": 0.01, "HISS": 0.05}, "Marcus's_barrier_eV": {"HSE06": 0.16, "DD-r²SCAN": 0.02, "HISS": 0.06, "r²SCAN": 0.34}, "absorbed_light_that_frees_the_carrier_eV": {"HSE06": 1.7, "DD-r²SCAN": 2.42, "HISS": 2.25, "r²SCAN": 0.37}, "no_cross_section": "No usable electron–phonon coupling was obtained."}, "agreement_between_methods": {"the_level_lies": {"in the gap's lower half": "HSE06, DD-r²SCAN and HISS", "outside the gap": "r²SCAN"}, "the_lower_barrier_on_the_curves_is": {"the hole's": "HSE06, DD-r²SCAN, HISS and r²SCAN"}, "the_electron's_capture_is": {"inverted": "HSE06, DD-r²SCAN, HISS and r²SCAN"}, "the_hole's_capture_is": {"not inverted": "HSE06, DD-r²SCAN, HISS and r²SCAN"}, "range_of_λ_among_the_hybrids_as_percent_of_its_mean": 13}, "atoms_in_HSE06": {"orbital_that_takes_the_carrier": "By Löwdin's projections at x = 0.5 and one k-point, which can make like atoms differ, it has 52% on O4 (mostly p) and 26% on O8 (mostly p), and 3% on the half of the atoms that is furthest from the defect.", "bonds_and_near_distances_that_change_most_Å_from_+2_to_+1": ["O4–O8 2.27 → 2.77", "O4–Ga3 1.999 → 1.868", "O8–Ga5 2.044 → 1.944", "Ga2–O4 1.898 → 1.804", "O4–Zn1 1.906 → 1.845", "Ga4–O8 1.884 → 1.828", "O9–Ga3 2.075 → 2.130"], "columns": "atom | place at x = 0, in Å from the defect's middle | move to x = 1, in Å | moments at x = 0 and 1, in μB | Bader charges likewise", "nearest_atoms": ["Zn1 | 1.03 0.00 0.48 | 0.03 0.05 0.02 | 0.02 0.01 | 1.33 1.32", "Li1 | -1.03 0.00 -0.48 | 0.03 -0.02 0.04 | 0.00 0.00 | 0.87 0.87", "O1 | 0.47 0.00 -1.37 | -0.01 -0.01 -0.01 | 0.01 0.01 | -1.37 -1.38", "O2 | -2.13 -1.46 -0.20 | 0.00 -0.01 0.01 | 0.00 0.00 | -1.38 -1.38", "O3 | -2.14 1.46 -0.20 | 0.01 -0.01 0.00 | 0.00 0.00 | -1.38 -1.38", "O4 | 1.84 1.66 0.96 | 0.08 0.01 -0.24 | 0.56 0.00 | -0.95 -1.32", "O5 | 1.85 -1.65 0.95 | -0.01 0.01 -0.01 | 0.56 0.57 | -0.95 -0.94", "O6 | -0.62 0.00 1.63 | 0.01 -0.01 0.01 | 0.00 0.00 | -1.35 -1.36", "Ga1 | -2.62 0.00 1.15 | 0.01 0.00 0.01 | 0.00 0.00 | 2.03 2.02", "O7 | 1.31 -1.52 3.15 | -0.01 0.00 0.01 | 0.33 0.32 | -1.13 -1.14", "O8 | 1.30 1.52 3.16 | -0.07 -0.02 0.24 | 0.34 0.00 | -1.12 -1.33", "Ga2 | 0.77 3.12 0.39 | 0.07 -0.05 -0.02 | 0.01 0.00 | 1.98 1.98", "O9 | 3.63 0.00 2.40 | -0.03 -0.01 0.01 | -0.01 0.00 | -1.34 -1.35", "Ga3 | 3.84 1.55 1.03 | -0.07 0.02 -0.05 | 0.01 0.00 | 2.05 2.05", "Ga4 | 2.29 0.00 3.66 | -0.03 0.02 0.02 | 0.01 0.00 | 1.98 1.97", "Ga5 | -0.73 1.50 3.01 | 0.06 0.00 0.03 | 0.00 0.00 | 2.05 2.05", "O10 | 4.03 3.04 -0.16 | 0.10 0.04 -0.02 | 0.02 0.00 | -1.33 -1.34"]}, "curves_in_HSE06": {"columns": "x | Q in u½Å | the cell's energy in eV above its own minimum, of Zn_Ga–Li_i(+2) | of Zn_Ga–Li_i(+1). Brackets mark a point that the curve leaves out, as one charge's electrons are changing their state there or before it, and a dash one that wasn't obtained.", "points": ["-1.31 | -3.09 | 2.645 | –", "-1.03 | -2.44 | 1.452 | –", "-0.73 | -1.73 | 0.645 | –", "-0.41 | -0.97 | 0.179 | (1.412)", "0.00 | 0.00 | 0.000 | (1.078)", "0.25 | 0.59 | 0.055 | 0.624", "0.50 | 1.18 | 0.202 | 0.269", "0.75 | 1.78 | 0.414 | 0.065", "1.00 | 2.37 | (0.640) | 0.000", "1.36 | 3.23 | (0.828) | 0.130", "1.79 | 4.23 | – | 0.586", "2.23 | 5.28 | – | 1.386", "2.71 | 6.42 | – | 2.587"]}, "host_crystal": {"primitive_cell_Å": ["0.0000 3.0398 0.0000", "-1.3888 0.0000 5.6410", "6.1283 -1.5199 0.0022"], "supercell_matrix": [[-2, -2, -1], [-4, 1, 0], [1, -1, -2]], "nearest_image_Å": 12.6, "means_over_directions_in_r²SCAN": {"optical_permittivity": 3.78, "static_permittivity": 11.0, "mean_longitudinal_optical_phonon_meV": 80}, "masses_of_one_band_and_valley_in_HSE06": {"electron": {"density_of_states": 0.27, "harmonic_mean": 0.27}, "hole": {"density_of_states": 3.7, "harmonic_mean": 3.6}}}, "notes_on_the_results": {"notes_with_values_in_HSE06_unless_they_name_another_method": ["This Zn_Ga–Li_i(+2) lies 0.07 eV above the lowest that was found at that charge, and so is metastable. The level between the two charges' lowest states is at 0.39 eV from the valence band's edge.", "In HSE06 the carrier changes its orbital on the defect between the minima. The curves keep to one orbital, so barriers beyond that change are less sure.", "In r²SCAN the level lies outside the gap, so one of the two charges would give up its carrier to a band."]}, "run_times": ["HSE06 relaxation and search for lower electronic states in our DFT code, 4 runs (171 atoms): 31 to 57 s each on one H100.", "HSE06 in our DFT code: both charges' relaxations, the points of both curves, and the searches for lower electronic states (171 atoms): 266 s on one H100.", "HSE06 relaxation of the perfect supercell, and band edges in the primitive cell, in our DFT code (170 atoms): 19 s on one H200.", "HSE06 electron–phonon couplings with the band edges in our DFT code (171 atoms): 195 s on one H100.", "DD-r²SCAN in our DFT code: both charges' relaxations, the points of both curves, and the searches for lower electronic states (171 atoms): 342 s on one H100.", "DD-r²SCAN relaxation of the perfect supercell, and band edges in the primitive cell, in our DFT code (170 atoms): 17 s on one H200.", "HISS in our DFT code: both charges' relaxations, the points of both curves, and the searches for lower electronic states (171 atoms): 310 s on one H100.", "HISS relaxation of the perfect supercell, and band edges in the primitive cell, in our DFT code (170 atoms): 51 s on one H200.", "r²SCAN in our DFT code: both charges' relaxations, the points of both curves, and the searches for lower electronic states (171 atoms): 1,185 s on 32 vCPUs (AMD EPYC 9755).", "r²SCAN relaxation of the perfect supercell, and band edges in the primitive cell, in our DFT code (170 atoms): 20 s on 32 vCPUs (AMD EPYC)."]}